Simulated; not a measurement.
{"formula": "Mg3AsN", "space_group": "Pm-3m", "property": "effective masses", "method": {"name": "r²SCAN without spin–orbit coupling or phonons, as the bare bands' conductivity masses, averaged over each edge's carriers at 300 K", "program": "The DFT code and BoltzTraP2 26.3.1", "known_error": "In our tests against HSE06 with spin–orbit coupling, r²SCAN's mean masses were 8% off for the electrons of 12 semiconductors and 13% off for the holes of nine, which were mostly too light."}, "notes": ["The distance to the next band is the least at one k-point, among the states within 0.1 eV of the edge.", "Spin–orbit coupling splits a degenerate valence top, and in our tests on nine cubic crystals made the holes' density-of-states mass 1.8 times lighter.", "The remaining notes are on the crystal's structure and ground state.", "The gap in r²SCAN is typically 20 to 30% too narrow, by our tests."], "values": {"electron_mass_mₑ": 0.33, "electron_density_of_states_mass_mₑ": 0.77, "effective_density_of_conduction_states_at_300_K_per_cm3": 1.7e+19, "conduction_bottom_at": "Γ", "distance_to_the_next_conduction_band_eV": 0.0, "hole_mass_mₑ": 0.6, "hole_density_of_states_mass_mₑ": 1.3, "effective_density_of_valence_states_at_300_K_per_cm3": 3.6e+19, "valence_top_at": "Γ", "distance_to_the_next_valence_band_eV": 0.0}, "structure": {"cell": {"a": 4.204}, "sites": [["Mg", "3c", 0, 0.5, 0.5], ["As", "1a", 0, 0, 0], ["N", "1b", 0.5, 0.5, 0.5]], "relaxed_in": "r²SCAN", "starting_structure": "a calculated one from the Materials Project"}, "ground_state": {"method": "r²SCAN", "program": "dft", "energy_above_hull_meV_per_atom": 0, "magnetic_order": "none"}, "notes_on_the_results": {"notes": ["Two bands meet at the conduction bottom.", "Three bands meet at the valence top."]}, "run_times": {"this_property": ["r²SCAN single point with band energies, 6 runs (5 atoms, 128 k-points): from 5 s (bands at 40 k-points) to 7 s (bands at 320 k-points) on 4 vCPUs, summing to 36 s.", "BoltzTraP2, band interpolation and Boltzmann transport (5 atoms, 6 bands, 401 irreducible k-points): 24 s on 4 vCPUs (AMD EPYC).", "Together these used 4.0 vCPU-minutes."]}}